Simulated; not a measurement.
{"formula": "La8Ir3PTe4", "space_group": "R-3m", "property": "Mössbauer parameters", "of": {"nucleus": "193Ir"}, "method": {"name": "r²SCAN+rVV10", "program": "dft", "known_error": "These runs use's own PAW data, which differ from the ground state's."}, "notes": ["Spin–orbit coupling is left out, which can move the gradients at and beside Ir and Te. In our tests it moved some heavy elements' by next to nothing, and Bi's in Bi₂Se₃ by over half."], "structure": {"cell": {"a": 8.614, "c": 22.632}, "sites": [["La", "6c", 0, 0, 0.2378], ["La", "18h", 0.1629, 0.8371, 0.0969], ["Ir", "9d", 0.5, 0, 0.5], ["P", "3b", 0, 0, 0.5], ["Te", "3a", 0, 0, 0], ["Te", "9e", 0.5, 0, 0]], "relaxed_in": "r²SCAN+rVV10", "starting_structure": "a calculated one from the Alexandria database"}, "values": {"sites": {"Ir": {"isomer_shift_mm_per_s": 3.64, "quadrupole_splitting_mm_per_s": -1.97, "Vzz_1e21_V_per_m2": -12.7, "asymmetry": 0.09, "Vzz_axis": "at 82° to its shortest bond (to La)"}}}, "ground_state": {"method": "r²SCAN+rVV10", "program": "dft", "energy_above_hull_meV_per_atom": 31, "magnetic_order": "none"}, "notes_on_the_results": {"notes": ["The parameters are for atoms at rest. Velocities are for the γ ray of 73 keV. The splitting has the sign of eQVzz, for the ground level's tabulated quadrupole moment Q of +751 mb (Stone, IAEA, INDC(NDS)-0833, 2021).", "By Löwdin's projections in the DFT code, Ir's d orbitals hold 8.19 electrons, and dxy + dx²−y² − (dxz + dyz)/2 − dz² is −0.07, with z along the axis of Vzz. These counts move charge from anions to cations, so they compare only between sites with like neighbours, and to about 0.03 electron. A positive imbalance makes Vzz more positive, but uneven p orbitals, which aren't counted, often outweigh it.", "The isomer shift is against Ir metal, from the density at the nucleus by a straight line that is fitted to the measured shifts of 7 sites. So few sites make the known error itself unsure, and five of them are complex ions, which we calculated in salts of our own choice."]}, "run_times": {"this_property": ["r²SCAN+rVV10 single point with electric field gradients (16 atoms, 432 k-points): 2.1 min on 4 vCPUs (Intel Xeon).", "r²SCAN+rVV10 single point with electric field gradients on a coarser k-mesh as a check (16 atoms, 6×6×6 k-mesh): 48 s on 4 vCPUs (Intel Xeon).", "r²SCAN+rVV10 single point (16 atoms, 448 k-points): 32 s on 16 vCPUs (AMD EPYC).", "Together these used 20 vCPU-minutes."]}}